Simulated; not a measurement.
{"formula": "Sr7Mn4O13", "space_group": "P2_1/c", "property": "refractive index and optical absorption", "method": {"name": "r²SCAN+U by independent particles, moved to HSE06's gap, without excitons, local fields, phonons or spin–orbit coupling", "program": "dft", "known_error": "We have no test on magnets, and in our tests on 54 other crystals with direct gaps over 1.2 eV, it missed the refractive index measured below the gap by 3% on average."}, "notes": ["In a magnet one shift for all transitions is crude, and those within an ion's own shell, which colour many such crystals, are missing.", "The onsets share the error of HSE06's gap. In our tests on 44 magnetic insulators of 3d metals, HSE06 missed the measured gap, mostly an edge of absorption, by 0.7 eV on average, and was usually too wide.", "Coordinates of k are in the reciprocal axes of the conventional cell.", "The remaining notes are on the crystal's structure and ground state.", "In our tests on oxides, the gap in r²SCAN with a U missed measured ones by 0.5 eV on average, and was about as often too wide as too narrow.", "r²SCAN+U can choose the wrong magnetic order, or give one to a crystal that really has none."], "structure": {"cell": {"a": 6.864, "b": 9.801, "c": 10.085, "beta": 94.28}, "sites": [["Sr", "2a", 0, 0, 0], ["Sr", "4e", 0.1634, 0.1407, 0.3017], ["Sr", "4e", 0.336, 0.011, 0.6616], ["Sr", "4e", 0.4938, 0.1782, 0.0372], ["Mn", "4e", 0.0747, 0.6649, 0.9236], ["Mn", "4e", 0.2688, 0.6768, 0.7203], ["O", "2c", 0, 0, 0.5], ["O", "4e", 0.0046, 0.6064, 0.7275], ["O", "4e", 0.1608, 0.2461, 0.544], ["O", "4e", 0.1727, 0.6733, 0.3331], ["O", "4e", 0.3386, 0.5904, 0.9157], ["O", "4e", 0.3453, 0.5281, 0.6222], ["O", "4e", 0.4974, 0.2284, 0.2993]], "relaxed_in": "r²SCAN+U (U = 1.7 eV on Mn)", "starting_structure": "a calculated one from the Materials Project"}, "values": {"refractive_index_at_long_wavelengths": 2.0, "electronic_permittivity": 3.99, "refractive_index_at_589_nm": 2.05, "refractive_index_at_589_nm_by_polarisation": {"at 36° from c": 2.01, "along b": 2.03, "at 31° from a": 2.12}, "birefringence_at_long_wavelengths": 0.102, "birefringence_at_589_nm": 0.109, "abbe_number": 23, "onset_of_direct_absorption_at_1_per_μm_eV": 3.66, "onset_above_band_gap_eV": 0.02, "onset_of_direct_absorption_at_10_per_μm_eV": 4.47, "direct_absorption_at_589_nm_per_μm": 0, "efficiency_of_an_ideal_solar_cell_0.5_μm_thick_by_direct_absorption_percent": 0.6}, "ground_state": {"method": "r²SCAN+U", "program": "dft", "energy_above_hull_meV_per_atom": 25, "magnetic_order": "antiferromagnetic"}, "notes_on_the_results": {"notes": ["Every transition is moved up by 1.20 eV, which makes the least direct gap 3.65 eV, as in HSE06. That is also its band gap, to within 0.02 eV.", "The transition across r²SCAN+U's least direct gap, at the zone-boundary point k = (0.5, 0.5, 0), is weak: its Kane energy 2|p|²/m is 0.02 eV, as a mean over polarisations. The first transition at that point whose mean Kane energy is 1 eV or more lies 2.20 eV higher.", "Some polarisation reaches 1 per μm at 3.65 eV, and at 3.96 eV all of them do, a spread of 0.31 eV. The first polarisation lies nearly perpendicular to the ab plane and the last at 44° from c, 35° apart. In between, the strongest absorption falls back to 0.94 per μm, at 3.90 eV.", "Up to 11 eV, the mean ε₂, smoothed, has 5 peaks, of which the lowest in energy and the most prominent are 0.34 at 3.8 eV, 2.8 at 4.7 eV, 4.1 at 6.5 eV and 4.0 at 9.1 eV."]}, "run_times": {"this_property": ["HSE06 single point with band energies (48 atoms, 12 k-points, bands at 6 k-points, spin-polarised): 2.5 min on 32 vCPUs (AMD EPYC).", "r²SCAN+U single point with independent-particle optics, 2 runs (48 atoms, 60 k-points, spin-polarised): 6.5 min (1 k-point for the optics, 178 empty bands) and 96 min (254 empty bands) on 16 vCPUs (AMD EPYC).", "Together these used 29 vCPU-hours."]}}